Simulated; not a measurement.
{"formula": "GeSiO4", "space_group": "I-4", "property": "electronic permittivity and Born charges", "method": {"name": "HSE06 perturbation theory, with the ions held, on the structure from r²SCAN", "program": "dft", "known_error": "In our tests of HSE06 on 19 crystals without moments, the electronic permittivity was typically 2% from the measured one, and at worst 35% too low."}, "notes": ["The indices and the reflectance, at normal incidence, hold well below the gap and above the vibrations, and the polarisability is by Clausius and Mossotti's relation. A single permittivity is a mean over directions, and the single index and the reflectance follow from the mean electronic permittivity. The principal indices are listed lowest first, and the birefringence is their spread.", "Tensors have x along a and y in the plane of a and b, and a Born tensor is that of the atom at its site's listed position, with a row for each direction of the field.", "The structure's stability wasn't tested in HSE06.", "The remaining notes are on the crystal's structure and ground state.", "The gap in r²SCAN is typically 20 to 30% too narrow, by our tests."], "structure": {"cell": {"a": 4.965, "c": 7.439}, "sites": [["Ge", "2a", 0, 0, 0], ["Si", "2c", 0, 0.5, 0.25], ["O", "8g", 0.1288, 0.2606, 0.1294]], "relaxed_in": "r²SCAN", "starting_structure": "a calculated one from the Alexandria database"}, "values": {"electronic_permittivity": 2.31, "refractive_index": 1.52, "principal_refractive_indices": [1.518, 1.518, 1.526], "birefringence": 0.007, "reflectance_below_the_gap": 0.043, "electronic_polarisability_Å3_per_formula_unit": 6.67, "electronic_permittivity_tensor": [[2.31, 0, 0], [0, 2.31, 0], [0, 0, 2.33]], "born_charges_e": [{"site": "Ge", "mean": 3.35, "tensor": [[3.3, -0.36, 0], [0.36, 3.3, 0], [0, 0, 3.43]]}, {"site": "Si", "mean": 3.33, "tensor": [[3.28, 0.68, 0], [-0.68, 3.28, 0], [0, 0, 3.41]]}, {"site": "O", "mean": -1.67, "tensor": [[-1.11, -0.01, 0.04], [0.15, -2.18, -0.87], [0.11, -0.86, -1.71]]}]}, "ground_state": {"method": "r²SCAN", "program": "dft", "energy_above_hull_meV_per_atom": 50, "magnetic_order": "none"}, "run_times": {"this_property": ["HSE06 single point (6 atoms, 3×3×3 k-mesh): 7 s on 16 vCPUs (AMD EPYC).", "HSE06 DFPT permittivity and Born charges with their ground state (6 atoms, 3×3×3 k-mesh, 4×4×4 k-mesh for the field's response in a reduced basis, 8×8×8 k-mesh for the sum of the electric susceptibility, 3×3×3 k-mesh for the exact exchange in that response): 3.2 min on 16 vCPUs (AMD EPYC).", "Together these used 53 vCPU-minutes."]}}